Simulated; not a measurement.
{"formula": "Y6C2PSe3", "space_group": "C2/m", "property": "optical response and colour of a metal", "method": {"name": "r²SCAN", "program": "dft", "known_error": "In our tests on 21 metals, its reflectance near 633 nm missed the measured one by 4 percentage points in the median, but by 19 to 28 in copper, TiN and AuAl₂, and in an earlier test by 38 in VN."}, "notes": ["The spectrum is that of independent particles, without local fields or spin–orbit coupling. The free electrons' damping isn't calculated, but taken as 0.1 eV. The transitions between bands are smeared by 0.1 eV, and their lifetimes, which would smooth peaks and dips, are left out.", "A reflectance is a flat surface's at normal incidence, and the colour is that of its mirror reflection in daylight. They and ε are means over polarisations. The film is free-standing and has that mean ε, and the sunlight is AM1.5G. The sphere is far smaller than the wavelength, and a value for a range is a mean over photon energy. The dip is the lowest clear local minimum from 390 to 750 nm, and its place is only rough.", "The lowest plasmon is taken as the first energy at which ε₁ rises through zero with an ε₂ under 2, or under 5 if that zero is sharp. The strongest peak of energy loss can lie far higher."], "values": {"unscreened_plasma_energy_of_free_electrons_eV": 3.04, "least_unscreened_plasma_energy_over_polarisations_eV": 2.58, "polarisation_of_plasmon_and_onset": "in the direction in which the crystal conducts best", "lowest_plasmon_eV": 1.06, "interband_onset_eV": null, "width_of_clear_window_above_plasmon_eV": 0.36, "reflectance_percent": {"450 nm": 28, "550 nm": 30, "633 nm": 30, "650 nm": 30}, "permittivity_at_633_nm": {"ε1": 8.7, "ε2": 5.6}, "dip_in_reflectance": {"wavelength_nm": 410, "reflectance_percent": 26}, "interband_ε2": {"0.5 eV": 3.5, "0.75 eV": 0.66, "1 eV": 0.28, "1.25 eV": 0.24, "1.5 eV": 1.1, "2 eV": 5.5, "3 eV": 5.2, "5 eV": 8.0}, "colour_CIELAB": {"L*": 62, "a*": -3, "b*": 2, "C*": 3}, "sunlight_absorbed_by_an_opaque_piece_percent": 68, "daylight_through_a_10_nm_film_percent": 51, "width_of_hyperbolic_range_eV": 0.0, "absorption_of_a_small_sphere_in_water_um2_per_um3": {"400 to 700 nm": 11, "700 to 1350 nm": 5.5}, "mean_interband_ε2_from_800_to_2500_nm": 0.74}, "structure": {"cell": {"a": 17.236, "b": 3.855, "c": 7.982, "beta": 105.36}, "sites": [["Y", "4i", 0.1675, 0, 0.1202], ["Y", "4i", 0.1783, 0, 0.5587], ["Y", "4i", 0.4825, 0, 0.7492], ["C", "4i", 0.3308, 0, 0.6634], ["P", "2a", 0, 0, 0], ["Se", "2c", 0, 0, 0.5], ["Se", "4i", 0.3372, 0, 0.1677]], "relaxed_in": "r²SCAN", "starting_structure": "a calculated one from the Alexandria database"}, "ground_state": {"method": "r²SCAN", "program": "dft", "energy_above_hull_meV_per_atom": 4, "magnetic_order": "none"}, "notes_on_the_results": {"notes": ["The free electrons' plasma energy is 3.04 eV (3.4 along b, 3.1 at 44° from c and 2.6 at 28° from a). The plasmon is given for light polarised in the direction in which the crystal conducts best. With the transitions between bands, the lowest plasmon lies at 1.06 eV, where that polarisation's ε₁ rises through zero and ε₂, with the free electrons' part, is 1.1.", "Up to 8 eV, the mean ε₂ of the transitions between bands has local peaks of 7.1 at 2.5 eV and 9.1 at 5.9 eV. For light polarised in the direction in which the crystal conducts best, the ε₂ of the transitions between bands is already over 1 at 0.3 eV, the lowest energy that is looked at, so no onset is given. But it falls under 1 higher up. Counting only energies below 5 eV, it stays there longest from 0.39 eV, and that stretch ends at 1.41 eV. It stays under 1 from the plasmon up to 1.41 eV, which is a clear window of 0.36 eV.", "At 633 nm, depending on the polarisation, the reflectance runs from 29 to 31%, a contrast of 2 points.", "Between 0.5 and 5 eV, a small sphere of it in water absorbs with its most prominent peak at 0.92 eV, where its cross-section for each volume is 41 μm² per μm³ and ε is −3.6 + 1.7i for the polarisation that absorbs most. The sphere's plasmon needs ε₁ near −3.5 and a small ε₂.", "From 6.55 eV to 7.25 eV, ε₁ is negative for one polarisation and positive for another, and that is the widest of several such stretches. But to count as hyperbolic it has to be larger in size than ε₂ in both, and no such range is 0.05 eV wide. Within that stretch it comes nearest at 6.88 eV, where ε is −0.90 + 7.7i at 46° from c and 0.94 + 8.1i at 30° from a."]}, "run_times": {"this_property": ["r²SCAN single point with independent-particle optics (12 atoms, 288 k-points, 144-point k-mesh for the optics, 168 bands, k·p interpolation between the k-points): 58 s on 16 vCPUs (AMD EPYC)."]}}